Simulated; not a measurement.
{"formula": "TlFe2S3", "space_group": "P2_1/m", "property": "dielectric response", "method": {"name": "r²SCAN finite displacements for the vibrations and the Born charges, by forces and Berry phases, and HSE06 perturbation theory for the electronic permittivity, at 0 K, in its magnetic order", "program": "dft", "known_error": "In our tests of this method on magnetic insulators in which HSE06 gave a value, most of them with a U, the electronic permittivity was typically 5% from the measured one (12 crystals, whose mean errors reached 10%), and the static one typically 7% (15, many measured at room temperature, whose mean errors reached 21%)."}, "notes": ["Perturbation theory here doesn't take r²SCAN with spin, so the electronic permittivity is HSE06's, on the same structure.", "The indices and the reflectance, at normal incidence, hold well below the gap and above the vibrations, and the polarisability is by Clausius and Mossotti's relation. A single permittivity is a mean over directions, and the single index and the reflectance follow from the mean electronic permittivity. The principal indices are listed lowest first, and the birefringence is their spread.", "Tensors have x along a and y in the plane of a and b, and a Born tensor is that of the atom at its site's listed position, with a row for each direction of the field. An element's sites are numbered in the structure's order.", "The listed frequencies are harmonic, at Γ and transverse, with each degenerate set given once. Stability away from Γ wasn't calculated.", "The values leave out spin–orbit coupling.", "The remaining notes are on the crystal's structure and ground state.", "r²SCAN can choose the wrong magnetic order, or give one to a crystal that really has none."], "caution": "Some of these results are doubtful; see the notes after them.", "values": {"static_permittivity": 19.8, "electronic_permittivity": 6.95, "ionic_permittivity": 12.8, "refractive_index": 2.64, "principal_refractive_indices": [2.285, 2.772, 2.819], "birefringence": 0.534, "reflectance_below_the_gap": 0.203, "electronic_polarisability_Å3_per_formula_unit": 22.0, "static_permittivity_tensor": [[17.5, 0, -1.0], [0, 22.7, 0], [-1.0, 0, 19.1]], "electronic_permittivity_tensor": [[5.81, 0, 1.05], [0, 7.95, 0], [1.05, 0, 7.1]], "born_charges_e": [{"site": "Tl", "mean": 2.14, "tensor": [[2.27, 0, 0.25], [0, 1.91, 0], [-0.02, 0, 2.26]]}, {"site": "Fe", "mean": 1.19, "tensor": [[0.71, 0.51, -0.08], [0.77, 2.06, -0.47], [0.08, -0.18, 0.8]]}, {"site": "S1", "mean": -1.82, "tensor": [[-2.11, 0, -0.37], [0, -2.15, 0], [-0.91, 0, -1.19]]}, {"site": "S2", "mean": -0.86, "tensor": [[-0.47, 0, 0.21], [0, -1.75, 0], [0.24, 0, -0.34]]}, {"site": "S3", "mean": -1.85, "tensor": [[-1.1, 0, 0.06], [0, -2.14, 0], [0.52, 0, -2.32]]}], "infrared_active_frequencies_cm-1": [30, 37, 47, 94, 104, 134, 145, 215, 291, 301, 304, 321, 348, 362, 396], "permittivity_that_each_adds": [4.28, 4.31, 2.99, 0.15, 0.0, 0.1, 0.0, 0.0, 0.01, 0.0, 0.0, 0.63, 0.02, 0.23, 0.1], "other_optical_frequencies_cm-1": [25, 30, 31, 45, 94, 118, 133, 149, 155, 202, 214, 286, 309, 324, 325, 327, 389, 398], "highest_polar_longitudinal_frequency_cm-1": 408}, "structure": {"cell": {"a": 7.185, "b": 5.47, "c": 7.228, "beta": 102.86}, "sites": [["Tl", "2e", 0.1711, 0.25, 0.3473], ["Fe", "4f", 0.364, 0.5001, 0.8424], ["S", "2e", 0.1162, 0.25, 0.7911], ["S", "2e", 0.6298, 0.25, 0.8993], ["S", "2e", 0.6311, 0.25, 0.3967]], "relaxed_in": "r²SCAN", "starting_structure": "a measured one from the Crystallography Open Database"}, "ground_state": {"method": "r²SCAN", "program": "dft", "energy_above_hull_meV_per_atom": 0, "magnetic_order": "antiferromagnetic"}, "notes_on_the_results": {"notes": ["Of the 12.8 that the ions add to the mean permittivity, 4.31 comes from the vibration at 37 cm⁻¹ (kinetic energy 50% Tl, 25% Fe and 25% S), 4.28 from that at 30 cm⁻¹ (50% Tl, 28% Fe and 22% S) and 2.99 from that at 47 cm⁻¹ (50% Tl, 27% Fe and 24% S). The polar vibrations' mean frequency, weighted by what each adds and taken over inverse squares, is 37 cm⁻¹.", "The lowest optical vibration's kinetic energy is 100% Tl, and the highest one's 56% S and 44% Fe.", "Where the gap without exact exchange is narrow or closed, as it is here, HSE06's electronic permittivity can be far off.", "Whether it has a gap depends on its magnetic state, since it is a metal in at least one other that was tried.", "The structure's symmetry forbids piezoelectricity.", "For comparison, the crystal was relaxed again and calculated wholly in PBEsol, with a U of 3.5 eV on Fe. Its volume there is 2.8% smaller. Its gap on the k-mesh is then 1.21 eV. That gives a mean electronic permittivity of 9.39 and a static one of 23.0, with the lowest vibration at 24 cm⁻¹. That relaxation, and any run in PBEsol with phonons or Berry phases, count in this record's times, but not in its values.", "The remaining notes are on the crystal's structure and ground state.", "The crystal's relaxation began in space group Cmcm with 12 atoms in the primitive cell, and didn't keep that symmetry.", "Without a U, the gap in r²SCAN of a compound with moments on an open d shell can be several times too narrow."]}, "run_times": {"this_property": ["r²SCAN finite-difference Γ-point phonons with their ground state, 2 runs (24 atoms, spin-polarised): 14 min (48 k-points) and 43 min (168 k-points) on 16 vCPUs (Intel Xeon).", "r²SCAN single point with Berry-phase polarisation, 23 runs (24 atoms, 105 k-points, spin-polarised): 34 s to 3.0 min each on 16 vCPUs, summing to 47 min.", "HSE06 single point (24 atoms, 18 k-points, spin-polarised): 93 s on 16 vCPUs (Intel Xeon).", "HSE06 DFPT permittivity and Born charges with their ground state (24 atoms, 18 k-points, further k-points of its own for the field's response, spin-polarised): 28 min on 32 vCPUs (Intel Xeon).", "PBEsol+U single point (24 atoms, 24 k-points, spin-polarised): 25 s on 4 vCPUs (AMD EPYC).", "PBEsol+U relaxation, 2 runs (24 atoms, spin-polarised): 18 s (24 k-points, 7 steps) and 23 s (80 k-points, 2 steps) on 16 vCPUs (AMD EPYC).", "PBEsol+U single point with band energies, 4 runs (24 atoms, 80 k-points, spin-polarised): from 17 s (bands at 15 k-points) to 35 s (bands at 57 k-points) on 16 vCPUs (AMD EPYC), summing to 1.8 min.", "PBEsol+U DFPT Γ-point phonons, permittivity and Born charges with their ground state (24 atoms, 48 k-points, further k-points of its own for the field's response, spin-polarised): 8.5 min on 16 vCPUs (Intel Xeon).", "PBEsol+U DFPT Γ-point phonons with their ground state (24 atoms, 168 k-points, spin-polarised): 27 min on 16 vCPUs (Intel Xeon).", "Together these used 53 vCPU-hours."]}}